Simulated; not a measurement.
{"formula": "In5Br4Cl", "space_group": "R-3m", "property": "effective masses", "method": {"name": "r²SCAN+rVV10 without spin–orbit coupling or phonons, as the bare bands' conductivity masses, averaged over each edge's carriers at 300 K", "program": "The DFT code and BoltzTraP2 26.3.1", "known_error": "In our tests against HSE06 with spin–orbit coupling, r²SCAN's mean masses were 8% off for the electrons of 12 semiconductors and 13% off for the holes of nine, which were mostly too light."}, "notes": ["A carrier's mass is the harmonic mean over directions.", "The distance to the next band is the least at one k-point, among the states within 0.1 eV of the edge.", "Spin–orbit coupling on its heavy atoms can change the masses markedly.", "Coordinates of k are in the reciprocal axes of the conventional cell.", "The remaining notes are on the crystal's structure and ground state.", "The gap of a halide in r²SCAN+rVV10 is typically 25 to 35% too narrow, by our tests."], "structure": {"cell": {"a": 4.644, "c": 55.133}, "sites": [["In", "3a", 0, 0, 0], ["In", "6c", 0, 0, 0.1969], ["In", "6c", 0, 0, 0.4016], ["Br", "6c", 0, 0, 0.1024], ["Br", "6c", 0, 0, 0.2992], ["Cl", "3b", 0, 0, 0.5]], "relaxed_in": "r²SCAN+rVV10", "starting_structure": "a calculated one from the Alexandria database"}, "values": {"electron_mass_mₑ": 0.29, "electron_masses_by_direction_mₑ": {"in the ab plane": 0.34, "along c": 0.21}, "electron_density_of_states_mass_mₑ": 0.3, "effective_density_of_conduction_states_at_300_K_per_cm3": 4.2e+18, "conduction_bottom_at": "zone-boundary point k = (0, 0, 1.5)", "distance_to_the_next_conduction_band_eV": 0.95, "hole_mass_mₑ": 0.3, "hole_masses_by_direction_mₑ": {"in the ab plane": 0.29, "along c": 0.33}, "hole_density_of_states_mass_mₑ": 0.65, "effective_density_of_valence_states_at_300_K_per_cm3": 1.3e+19, "valence_top_at": "zone-boundary point k = (0.5, 0, 0.5)", "distance_to_the_next_valence_band_eV": 0.56}, "ground_state": {"method": "r²SCAN+rVV10", "program": "dft", "energy_above_hull_meV_per_atom": 80, "magnetic_order": "none"}, "run_times": {"this_property": ["r²SCAN+rVV10 single point with band energies (10 atoms, 25 k-points, bands at 24 k-points): 21 s on 4 vCPUs (Intel Xeon).", "r²SCAN+rVV10 single point with band energies, 5 runs (10 atoms, 25 k-points): from 10 s (bands at 156 k-points) to 22 s (bands at 192 k-points) on 16 vCPUs (Intel Xeon), summing to 83 s.", "BoltzTraP2, band interpolation and Boltzmann transport (10 atoms, 4 bands, 471 irreducible k-points): 11 s on 4 vCPUs (AMD EPYC).", "Together these used 24 vCPU-minutes."]}}